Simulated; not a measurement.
{"formula": "MgZn3S4", "space_group": "I-42m", "property": "point defect", "of": {"defect": "Zn on Mg's site"}, "method": {"name": "r²SCAN supercell at one k-point, searched from several starting structures in PBEsol, corrected for its size, and set against HSE06's band edges", "program": "VASP 6.6.1, with our DFT code for the band edges and the permittivity, and pydefect 0.10.1 for the correction"}, "notes": ["Charges from +2 to −2 were calculated, in a supercell of 48 atoms whose images lie 10.2 Å apart. There, at one mean-value k-point, away from Γ, VASP relaxed 16 defect structures with PBEsol, and then, with r²SCAN, the best at each charge that the defect held. A relaxation stops, often at its first step in the second functional, once it is predicted to gain under 4 meV more in the first or 8 meV in the second, and that gain is counted. One that runs out of steps may have up to 50 meV left. The size correction (after Kumagai and Oba) uses a static permittivity of 7.9 to 8.0 by axis.", "An electron that might trap itself beside it wasn't sought. Only the nearest neighbours are listed, so longer bonds may be left out. HSE06 often makes so wide a gap too narrow, by a few tenths of an eV or, in the widest, by over 2 eV, so levels may lie further from one edge or both than is given, and one just inside the true gap may be missed. The edges' error also passes into the formation energies of charged states, and of those with a shallow or localised carrier.", "The remaining notes are on the crystal's structure and ground state.", "The gap in r²SCAN is typically 20 to 30% too narrow, by our tests."], "structure": {"cell": {"a": 5.459, "c": 10.907}, "sites": [["Mg", "2a", 0, 0, 0], ["Zn", "2b", 0, 0, 0.5], ["Zn", "4d", 0, 0.5, 0.25], ["S", "8i", 0.2423, 0.2423, 0.3718]], "relaxed_in": "r²SCAN", "starting_structure": "a calculated one from the Alexandria database"}, "values": {"host_band_gap_eV": 3.62, "stable_charges": [0], "transition_levels": [], "formation_energy_with_fermi_level_at_valence_band_top_eV": {"+2": 0.35, "0": -0.07}, "formation_energy_with_fermi_level_in_mid_gap_eV": -0.07, "growth_for_these_energies": {"favours_the_defect": "most", "chemical_potentials_from_elements_at_0_K_eV": {"Zn": 0.0, "Mg": -1.39}, "in_equilibrium_with": ["the phases into which the crystal would decompose, in its place", "solid MgS from the Materials Project", "solid ZnS from the Materials Project"]}}, "ground_state": {"method": "r²SCAN", "program": "our DFT code", "energy_above_hull_meV_per_atom": 17, "magnetic_order": "none"}, "notes_on_the_results": {"notes": ["Aligned by the mean electrostatic potential, HSE06's valence-band top lies 0.46 eV below r²SCAN's, and its conduction-band bottom 0.16 eV above r²SCAN's, whose gap is 3.00 eV with the supercell's settings. Unless it is said below, a deep level stays put while those edges move, so its depth changes by that edge's shift.", "The defect is neutral at every Fermi level, with no level in the gap. No positive state was found to be stable in the gap (though the crossing (+2/0) lies only 0.21 eV inside the valence band).", "At a charge of 0, it has 4 S at 2.36 Å, where Mg had 4 S at 2.43 Å.", "At a charge of +2 it or the atoms near it can rearrange, but the best such structure that was found misses being stable by 0.42 eV where it comes nearest: it has 4 S at 2.23 to 2.41 Å, where Mg had 4 S at 2.43 Å, and lies 0.5 Å off the site, and 2 S atoms have moved 0.9 to 1.0 Å off their sites, and two S have formed a bond of 2.14 Å.", "These energies put the crystal 17 meV per atom above its competing phases of other formulas, which is within the functional's error, so it is taken as level with them, which narrows the chemical potentials' range or fixes them.", "When neutral it costs about nothing, so it mixes freely with the host."], "on_the_method": {"known_error": "This sort of defect wasn't checked systematically, but donors' levels deeper than 0.1 eV were 0.4 eV from measured ones on average, and anion vacancies' 0.6 eV; formation energies were 0.5 eV off for Schottky and Frenkel pairs, nearly all in halides, and a like calculation of neutral oxygen vacancies was 0.8 eV off."}}, "run_times": {"this_property": ["Our DFT code, r²SCAN single point (8 atoms, 75 k-points): 7 s on 4 vCPUs (AMD EPYC).", "Our DFT code, HSE06 single point (8 atoms, 75 k-points): 20 s on 16 vCPUs (AMD EPYC).", "Our DFT code, r²SCAN single point with band energies (8 atoms, 147 k-points, bands at 4 k-points): 10 s on 4 vCPUs (AMD EPYC).", "Our DFT code, r²SCAN DFPT Γ-point phonons, permittivity and Born charges with their ground state (8 atoms, 5×5×5 k-mesh, further k-points of its own for the field's response): 21 s on 16 vCPUs (AMD EPYC).", "pydefect, finite-size charge corrections, 13 runs: 2 to 3 s each on 4 vCPUs, summing to 28 s.", "Its runs, timed or not, include those on the perfect crystal, and any on an element, but not those behind its hull of competing phases."]}}